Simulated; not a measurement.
{"formula": "ZnBe2Se3", "space_group": "Cc", "property": "point defect", "of": {"defect": "Se on Zn's site"}, "method": {"name": "r²SCAN supercell at one k-point, searched from several starting structures in PBEsol, corrected for its size, and set against HSE06's band edges", "program": "VASP 6.6.1, with our DFT code for the band edges and the permittivity, and pydefect 0.10.1 for the correction", "known_error": "This sort of defect wasn't checked systematically, but donors' levels deeper than 0.1 eV were 0.4 eV from measured ones on average, and anion vacancies' 0.6 eV; formation energies were 0.5 eV off for Schottky and Frenkel pairs, nearly all in halides, and a like calculation of neutral oxygen vacancies was 0.8 eV off."}, "notes": ["Charges from +4 to −2 were calculated, in a supercell of 48 atoms whose images lie 9.9 Å apart. There, at one mean-value k-point, away from Γ, VASP relaxed 26 defect structures with PBEsol, and then, with r²SCAN, the best at each charge that the defect held. A relaxation stops, often at its first step in the second functional, once it is predicted to gain under 4 meV more in the first or 8 meV in the second, and that gain is counted. One that runs out of steps may have up to 50 meV left. The size correction (after Kumagai and Oba) uses a static permittivity of 8.2 to 8.3 by axis.", "The remaining notes are on the crystal's structure and ground state.", "The gap in r²SCAN is typically 20 to 30% too narrow, by our tests."], "caution": "Some of these results are doubtful; see the notes after them.", "structure": {"cell": {"a": 6.517, "b": 11.322, "c": 6.505, "beta": 109.1}, "sites": [["Zn", "4a", 0, 0.0863, 0], ["Be", "4a", -0.0002, 0.4167, 0.0014], ["Be", "4a", 0.002, 0.2543, 0.502], ["Se", "4a", 0.1047, 0.4183, 0.3682], ["Se", "4a", 0.1349, 0.2621, 0.8701], ["Se", "4a", 0.1394, 0.0951, 0.3934]], "relaxed_in": "r²SCAN", "starting_structure": "a calculated one from the Alexandria database"}, "values": {"host_band_gap_eV": 3.53, "stable_charges": [2, 1, 0, -1, -2], "transition_levels": [{"charges": "+2/+1", "above_valence_band_eV": 0.23, "below_conduction_band_eV": 3.3}, {"charges": "+1/0", "above_valence_band_eV": 0.84, "below_conduction_band_eV": 2.69}, {"charges": "0/-1", "above_valence_band_eV": 2.05, "below_conduction_band_eV": 1.48}, {"charges": "-1/-2", "above_valence_band_eV": 2.16, "below_conduction_band_eV": 1.37}], "formation_energy_with_fermi_level_at_valence_band_top_eV": {"+2": 1.23, "+1": 1.46, "0": 2.3, "-1": 4.35, "-2": 6.51}, "formation_energy_with_fermi_level_in_mid_gap_eV": 2.3, "growth_for_these_energies": {"favours_the_defect": "most", "chemical_potentials_from_elements_at_0_K_eV": {"Se": 0.0, "Zn": -1.7}, "in_equilibrium_with": ["the phases into which the crystal would decompose, in its place", "elemental Se", "solid ZnSe from the Materials Project"]}, "opposite_growth": {"chemical_potentials_from_elements_at_0_K_eV": {"Se": -1.7, "Zn": 0.0}, "in_equilibrium_with": ["the phases into which the crystal would decompose, in its place", "elemental Zn", "solid ZnSe from the Materials Project"], "adds_to_formation_energy_eV": 3.4}, "unpaired_electrons": {"+2": 0, "+1": 1, "0": 0, "-1": 1, "-2": 0}, "capture_of_a_carrier": {"charge_before": -1, "captures": "hole", "zero_phonon_line_eV": 2.05, "relaxation_energy_eV": 1.03, "mean_phonon_energy_meV": 20, "huang_rhys_factor": 50.3, "classical_barrier_to_nonradiative_capture_eV": 0.25, "emission_peak_if_radiative_eV": 1.02, "emission_width_at_300_K_eV": 0.56}}, "ground_state": {"method": "r²SCAN", "program": "our DFT code", "energy_above_hull_meV_per_atom": 14, "magnetic_order": "none"}, "notes_on_the_results": {"notes": ["Aligned by the mean electrostatic potential, HSE06's valence-band top lies 0.33 eV below r²SCAN's, and its conduction-band bottom 0.08 eV above r²SCAN's, whose gap is 3.12 eV with the supercell's settings. Unless it is said below, a deep level stays put while those edges move, so its depth changes by that edge's shift.", "At a charge of +2, it has 4 Se at 2.54 to 2.65 Å, where Zn had 4 Se at 2.43 Å. At a charge of +1, with one unpaired electron and 82% of the atoms' spin on two Se, it has 4 Se at 2.53 to 3.02 Å, where Zn had 4 Se at 2.43 Å, and lies 0.5 Å off the site. At a charge of 0, it has 3 Se at 2.54 Å, where Zn had 4 Se at 2.43 Å (of which 1 Se is now 3.28 Å away), and lies 0.8 Å off the site. At a charge of −1, with one unpaired electron and 71% of the atoms' spin on two Se, it has 1 Be at 2.20 Å and 2 Se at 2.43 to 2.60 Å, where Zn had 4 Se at 2.43 Å (of which 2 Se are now 2.93 to 3.22 Å away), and lies 0.9 Å off the site, and one Be atom has moved 0.8 Å towards the defect's site. At a charge of −2, it has 1 Be at 2.13 Å and 2 Se at 2.41 to 2.61 Å, where Zn had 4 Se at 2.43 Å (of which 2 Se are now 3.22 to 3.30 Å away), and lies 1.1 Å off the site, and one Be atom has moved 0.8 Å towards the defect's site.", "These energies put the crystal 14 meV per atom above its competing phases of other formulas, which is within the functional's error, so it is taken as level with them, which narrows the chemical potentials' range or fixes them.", "At a charge of −1 the defect can capture a hole from the valence-band top, which frees 2.05 eV. The atoms then move, by 10.1 amu^½ Å in mass-weighted distance, and give 1.03 eV to phonons, so the emission peaks at 1.02 eV. Of that relaxation, 0.09 eV is the correction for the cell's size, mostly for the ions' polarisation beyond it. The motion and its forces are only those within the cell. By the forces that set off that motion, the phonons' mean energy is 20 meV, and so the Huang–Rhys factor is 50. That makes the band 0.34 eV wide at half its height in the cold, and 0.56 eV at 300 K. The two states' parabolas cross 0.25 eV up, which is the classical barrier to capture without light. Any error in HSE06's gap passes into these energies. Stiff modes rule the phonons' mean energy, so the Huang–Rhys factor is a lower bound. In our tests in GaN, this method's emission peaks were 0.15 to 0.9 eV too low.", "That near the valence-band top, and at so high a charge, (+2/+1) may not lie in the gap at all, given the error of the correction for the cell's size.", "With the Fermi level less than 0.28 eV below the conduction-band bottom its energy is below zero, so it would form until it had pushed the Fermi level back.", "The level (+2/+1) lies inside r²SCAN's own valence band, and would leave the gap if it moved with that edge to HSE06's. The charge −1 is stable by only 0.06 eV, which is within this method's error, so it may not be stable at all. Only the nearest neighbours are listed, so longer bonds may be left out. HSE06 often makes so wide a gap too narrow, by a few tenths of an eV or, in the widest, by over 2 eV, so levels may lie further from one edge or both than is given, and one just inside the true gap may be missed. The edges' error also passes into the formation energies of charged states, and of those with a shallow or localised carrier."]}, "run_times": {"this_property": ["Our DFT code, r²SCAN single point (12 atoms, 36 k-points): 9 s on 4 vCPUs (Intel Xeon 6975P-C).", "Our DFT code, HSE06 single point with band energies (12 atoms, 3×3×3 k-mesh, bands at 3 k-points): 64 s on 16 vCPUs (Intel Xeon Platinum 8488C).", "Our DFT code, r²SCAN single point with band energies (12 atoms, 100 k-points, bands at 4 k-points): 15 s on 4 vCPUs (AMD EPYC 9R14).", "Our DFT code, r²SCAN DFPT Γ-point phonons, permittivity and Born charges with their ground state (12 atoms, 36 k-points, further k-points of its own for the field's response): 31 s on 16 vCPUs (AMD EPYC).", "pydefect, finite-size charge corrections, 26 runs: 2 to 3 s each on 4 vCPUs, summing to 53 s.", "Its runs, timed or not, include those on the perfect crystal, and any on an element, but not those behind its hull of competing phases."]}}